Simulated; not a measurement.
{"fragment": "CH3CH2CHC", "formula": "C4H6", "face": "NiAl(110)", "about": "Part of a network of reactions for the thermal atomic layer deposition of NiAl on itself. The slab was cut from the crystal at rev-vdW-DF2's lattice (a = 2.881 Å), and is 6.2 Å thick, with its lowest 50% of atoms held and Al and Ni outermost. In rev-vdW-DF2 it had the lowest surface energy of 8 endings of 5 low-index faces that aren't polar, each in its smallest cell, at chemical potentials midway between those of the film's equilibria with its two neighbouring solids. In rev-vdW-DF2's tests of this slab with Cl, CO and an adatom, a finer k-mesh than the energies' moved an energy of adsorption by up to 0.02 eV (1.2%), a wider cell (where the site was the same) by 0.01 eV (1.1%), and more held layers by 0.04 eV (2.9%), where the percentages are of those energies' mean size.", "method": "Plane-wave PAW DFT. rev-vdW-DF2 made the structures and vibrations, from starts that learned potentials proposed, and r²SCAN+rVV10, optB88-vdW and RPBE are single points on those structures. optB88-vdW is close kin to rev-vdW-DF2, so their agreement shows little, and RPBE has no dispersion, so it binds large fragments too weakly. A star marks what is adsorbed. Each fragment is alone in its cell on a clean face, where a film that grows is crowded and rough. Energies are electronic, with no zero-point energy unless they say so. The slab is Al32Ni32, with its lowest 32 atoms held, in a cell of 0.94 nm² by 25 Å, with a dipole correction. Its k-mesh is 2×2 shifted for structures and 3×3 for energies, which are extrapolated from a Gaussian smearing of 0.2 eV. Each energy had a search for lower electronic states. rev-vdW-DF2's also tested for a magnet, and the other methods have spin only where it found one. Free molecules and solids were relaxed in rev-vdW-DF2 too, in cells and meshes of their own, and each method has one cutoff for them and the slab. Atoms count as bonded within 1.22 times the sum of their covalent radii plus 0.1 Å, and hollows of different stacking aren't told apart. Wavenumbers are with the slab held still, so by the reduced mass the stretch of a bond to one of its atoms is too low, by up to about half where that atom is much the lighter.", "search": "The learned potential PET-MAD relaxed 112 starts, which were made by docking it at random sites. It then tried 64 changes to the lowest. Another learned potential relaxed 144 more starts. DFT relaxed 5 of the proposed structures.", "known_errors": ["Against 9 binding energies of H, O and small molecules on Ru, Rh and Ir, derived from measurements, the mean absolute error was 0.33 eV (29% of the mean size) in rev-vdW-DF2, 0.49 (43%) in r²SCAN+rVV10, 0.33 (29%) in optB88-vdW and 0.29 (25%) in RPBE. In rev-vdW-DF2, all of them were too strong. RPBE's error is mostly that of NH₃ and two alkanes, which it binds too weakly or not at all. In rev-vdW-DF2, 7 differences between them of over 0.2 eV (0.61 on average) were 25% off, and 100% had the right sign. So rev-vdW-DF2 missed our pass mark (0.2 eV and 25%, with differences under 50% off and 85% right in sign). Trends between faces are barely tested. No measured case had a halogen, a precursor or a large ligand, or was on Mo or a compound.", "A random 75 early fragments were searched again, about three times as hard and from another seed. In rev-vdW-DF2 that found a state over 0.1 eV lower (3% of a mean formation energy) in 6 of them, by at most 0.8 eV. The larger ones among them had had about 50 to 65 starts on PET-MAD, where later ones have 112."], "formation_energy_eV": {"reaction": "4 CH4(g) → CH3CH2CHC* + 5 H2(g)", "rev-vdW-DF2": 3.65, "r²SCAN+rVV10": 3.98, "optB88-vdW": 3.64, "RPBE": 4.85, "range": "1.21 eV, 30% of their mean size (0.34 eV without RPBE)", "signs": "agree"}, "in_rev-vdW-DF2": {"bonded": "C to 2 Al and 2 Ni; C to 1 Ni", "bonds_to_the_slab_Å": {"C1–Ni(s)": [1.91, 1.95], "C1–Al(s)": [2.15, 2.24], "C2–Ni(s)": [2.18]}, "own_bonds_Å": {"C1–C2": 1.41, "C2–C4": 1.51, "C4–C7": 1.53}, "bader_charge_e": -1.26, "bader_charges_e": {"C1": -1.23, "C2": -0.09, "C4": 0.05, "C7": 0.03}, "work_function_eV": {"clean": 4.89, "with_it": 4.42}, "d_band_centre_of_the_bonded_atoms_when_clean_eV": -1.53, "largest_move_of_a_slab_atom_Å": 0.35, "wavenumbers_cm-1": "38 76 125 194 202 229 302 357 473 552 750 807 865 1004 1039 1079 1228 1247 1282 1358 1381 1405 1436 1446 2879 2908 2927 2929 2989 3012", "poses_and_their_eV_above_it_on_the_structures_mesh": [["C to 2 Al and 2 Ni; C to 1 Ni", 0.0], ["C to 2 Al and 2 Ni; C to 1 Ni", 0.02], ["C to 1 Al and 2 Ni", 0.15]], "structure_Å": "C1 0.00 0.00 0.92; C2 0.38 0.81 2.01; H3 -0.35 1.52 2.43; C4 1.49 0.50 2.99; H5 2.23 -0.17 2.52; H6 1.03 -0.08 3.82; C7 2.17 1.74 3.56; H8 2.92 1.46 4.32; H9 1.43 2.41 4.04; H10 2.67 2.32 2.77; Al(s) -1.68 1.13 -0.04; Al(s) 1.56 -1.16 0.01; Ni(s) 0.96 1.44 0.00; Ni(s) -1.04 -1.35 0.05"}, "run_times": ["a search for a fragment's poses with the learned potential PET-MAD (74 atoms): 469 s on 16 vCPUs (AMD EPYC).", "relaxations with a learned potential, and not DFT (74 atoms): 31 s on one shared H100.", "rev-vdW-DF2 relaxation of a slab, 6 runs (64 to 74 atoms): 23 to 149 s each on 16 vCPUs (AMD EPYC).", "rev-vdW-DF2 single point on a slab, with a search for lower electronic states, 3 runs (64 to 74 atoms): 12 to 175 s each on 16 vCPUs (AMD EPYC).", "r²SCAN+rVV10 single point on a slab, with a search for lower electronic states, 2 runs (64 to 74 atoms): 68 to 101 s each on 16 vCPUs (AMD EPYC).", "optB88-vdW single point on a slab, with a search for lower electronic states, 2 runs (64 to 74 atoms): 25 to 40 s each on 16 vCPUs (AMD EPYC).", "RPBE single point on a slab, with a search for lower electronic states, 2 runs (64 to 74 atoms): 17 to 22 s each on 16 vCPUs (AMD EPYC).", "rev-vdW-DF2 force constants of an adsorbate by finite differences in the DFT code, 2 runs (74 atoms): 236 to 275 s each on 16 vCPUs (AMD EPYC)."]}